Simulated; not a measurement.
{"formula": "Y3AgZn3", "space_group": "C2/m", "property": "relaxed structure and formation energy", "method": {"name": "r²SCAN", "program": "dft", "known_error": "On alloys and other crystals with few anions or none in our tests, it missed measured formation enthalpies by 0.05 eV per atom and volumes by 1.5% on average. Its competing phases and elements may have used any of our builds. Put on one zero, their energies agreed within 0.13 meV per atom in nine of ten, but about one magnetic run in fifty ended in another state."}, "notes": ["A learned potential took the relaxation's first steps, and DFT finished it. No distortion of lower symmetry was looked for, except any that an order of spins or orbitals brings, so the crystal may be unstable against one.", "The hull is built from a list of measured and predicted phases of these elements, in the same method. Most of those were relaxed by a learned potential and then loosely by DFT, which in a few left the potential's cell as it was.", "In our tests the cohesive energies of 22 transition metals missed by 0.4 eV per atom on average, and a compound carries its elements' errors in proportion.", "The states at the Fermi level are averaged over about 0.1 eV.", "A label such as Y1 counts that element's sites, in the structure's order.", "The formation energy is relative to hcp Y (ferromagnetic in r²SCAN, unlike the real metal; the moments lower that metal by about 40 meV per Y atom), fcc Ag and hcp Zn.", "Our list of phases has no other structure of this formula, so none was compared.", "r²SCAN can give a metal moments that are too large, or that the real one lacks, and can choose the wrong order."], "caution": "Some of these results are doubtful; see the notes after them.", "values": {"formation_energy_eV_per_atom": -0.331, "energy_above_hull_meV_per_atom": 68, "cohesive_energy_eV_per_atom": 3.14, "band_gap_eV": 0.0, "states_at_fermi_level_per_eV_per_atom": 0.81, "unenhanced_sommerfeld_coefficient_mJ_per_K2_per_mol_of_atoms": 1.91, "density_g_per_cm3": 6.0, "volume_Å3_per_atom": 22.56, "magnetic_order": "ferromagnetic", "kind_of_order_is_decided_in_this_method": false, "net_moment_μB_per_formula_unit": 1.05, "dimensions_of_bonding": 3, "is_polar": false, "nearest_neighbours_Å": {"Ag–Zn": 2.56, "Zn–Zn": 2.58, "Y–Zn": 2.97}, "neighbours": {"Y1": "6 Zn (2 at 2.97, 2 at 3.04 and 2 at 3.06 Å), 4 Ag (2 at 3.08, 1 at 3.40 and 1 at 3.44 Å) and 4 Y (1 at 3.76 and 3 at 3.80 Å)", "Y2": "7 Zn at 3.05 to 3.24 Å and 4 Y (2 at 3.74 and 2 at 3.76 Å)", "Y3": "6 Zn at 3.03 to 3.31 Å, 2 Ag at 3.25 Å and 5 Y (2 at 3.76 and 3 at 3.80 Å)", "Ag": "4 Zn (2 at 2.56 and 2 at 2.79 Å), 6 Y at 3.08 to 3.44 Å and 2 Ag at 3.37 Å", "Zn1": "3 Ag (2 at 2.56 and 1 at 2.79 Å), 1 Zn at 2.58 Å and 5 Y (2 at 3.04, 2 at 3.06 and 1 at 3.13 Å)", "Zn2": "2 Zn at 2.61 and 2.62 Å (107° apart) and 7 Y at 3.03 to 3.24 Å", "Zn3": "1 Zn at 2.61 Å, 1 Ag at 2.79 Å and 7 Y at 2.97 to 3.31 Å"}, "lowest_mixture_of_other_formulas": [{"formula": "YZn2", "space_group": "Imma", "share_of_atoms": 0.429, "formation_energy_eV_per_atom": -0.453, "structure_is_by_analogy": true}, {"formula": "Y3Ag2Zn", "space_group": "P4/mmm", "share_of_atoms": 0.286, "formation_energy_eV_per_atom": -0.349, "structure_is_from": "Alexandria"}, {"formula": "Y3AgZn2", "space_group": "P4/mmm", "share_of_atoms": 0.286, "formation_energy_eV_per_atom": -0.369, "structure_is_from": "OQMD"}], "energy_above_that_mixture_meV_per_atom": 68}, "structure": {"cell": {"a": 11.428, "b": 4.043, "c": 14.534, "beta": 109.88}, "sites": [["Y", "4i", 0.0245, 0, 0.3783], ["Y", "4i", 0.1148, 0, 0.9228], ["Y", "4i", 0.2423, 0, 0.2302], ["Ag", "4i", 0.2634, 0, 0.596], ["Zn", "4i", 0.3809, 0, 0.4564], ["Zn", "4i", 0.3986, 0, 0.9231], ["Zn", "4i", 0.4679, 0, 0.7694]], "relaxed_in": "r²SCAN", "before_relaxation": {"source": "a calculated one from the Alexandria database", "space_group": "C2/m", "cell": {"a": 10.247, "b": 4.513, "c": 14.588, "beta": 108.09}, "sites": [["Y", "4i", 0.0342, 0, 0.3823], ["Y", "4i", 0.1102, 0, 0.9258], ["Y", "4i", 0.2454, 0, 0.225], ["Ag", "4i", 0.2565, 0, 0.6069], ["Zn", "4i", 0.3734, 0, 0.4519], ["Zn", "4i", 0.3977, 0, 0.923], ["Zn", "4i", 0.4661, 0, 0.77]]}}, "notes_on_the_results": {"notes": ["The magnetic order is undecided, since the lowest states are too close to rank with confidence."]}, "run_times": {"relaxation_and_ground_state": ["The learned potential PET-MAD, first guess at the structure, which DFT may not use (14 atoms): 10 s on 4 vCPUs (AMD EPYC).", "r²SCAN single point, 2 runs (14 atoms): 30 s (120 k-points, light settings) and 45 s (36 k-points, spin-polarised) on 4 vCPUs (Intel Xeon).", "r²SCAN single point, 23 runs (spin-polarised): from 13 s (14 atoms, 120 k-points, light settings) to 3.4 min (28 atoms, 60 k-points, light settings) on 16 vCPUs, summing to 23 min.", "r²SCAN relaxation, 2 runs (14 atoms, 144 k-points, spin-polarised): 18 s (2 steps) and 67 s (10 steps) on 16 vCPUs (AMD EPYC).", "r²SCAN single point with band energies (14 atoms, 384 k-points, bands at 225 k-points, spin-polarised): 64 s on 16 vCPUs (AMD EPYC).", "Together these used 6.9 vCPU-hours."]}}